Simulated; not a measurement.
{"formula": "K2Zn5As4", "space_group": "Cmcm", "property": "spin–orbit splittings at the band edges", "method": {"name": "r²SCAN with spin–orbit coupling", "program": "dft", "known_error": "In our tests on 11 semiconductors with no atom heavier than tellurium, r²SCAN's split-off energies were typically 5% under the measured ones (in Carrier and Wei, arXiv:cond-mat/0403409), while its gaps are usually too narrow, and its spin splittings have had only one test against measurement (Sakano et al., arXiv:1205.3005)."}, "notes": ["The bands, and so the gap, were made self-consistent with spin–orbit coupling, with no atom moved.", "The crystal has an inversion, which with time reversal keeps every level twofold, so no band's spins are split.", "Coordinates of k are in the reciprocal axes of the conventional cell."], "structure": {"cell": {"a": 11.55, "b": 7.048, "c": 11.606}, "sites": [["K", "8e", 0.2146, 0, 0], ["Zn", "4c", 0, 0.0088, 0.25], ["Zn", "8f", 0, 0.3455, 0.6081], ["Zn", "8g", 0.1436, 0.3889, 0.25], ["As", "8f", 0, 0.2774, 0.0988], ["As", "8g", 0.158, 0.7592, 0.25]], "relaxed_in": "r²SCAN", "starting_structure": "a measured one from the Crystallography Open Database"}, "values": {"r²SCAN_gap_without_the_coupling_eV": 0.64, "r²SCAN_gap_with_the_coupling_eV": 0.59, "valence_top_at": "near k = (0, 0, 0.17)", "conduction_bottom_at": "near k = (1, 0.28, 0)", "valence_spin_splitting_meV": 0, "valence_spin_splitting_coefficient_α_eV_Å": 0, "conduction_spin_splitting_meV": 0, "conduction_spin_splitting_coefficient_α_eV_Å": 0}, "ground_state": {"method": "r²SCAN", "program": "dft", "energy_above_hull_meV_per_atom": 2, "magnetic_order": "none"}, "notes_on_the_results": {"notes": ["Without the coupling, neither edge is a threefold level that lies clear of the other bands, so no split-off energy is given.", "The remaining notes are on the crystal's structure and ground state.", "At its size, the gap in r²SCAN is typically 20 to 40% too narrow, by our tests, and can be under half the real one."]}, "run_times": {"this_property": ["r²SCAN+SOC single point with band energies (22 atoms, 32 k-points, with a search for the band edges over many further k-points): 31 s on 16 vCPUs (AMD EPYC)."]}}